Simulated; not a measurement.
{"formula": "Cu2BeGeTe4", "space_group": "I-4", "property": "surface energy and band edges", "of": {"face": "(0 0 1)", "terminations": ["half a plane of Te, with CuGe at 1.53 Å beneath it as cut", "half a plane of Te, with CuBe at 1.37 Å beneath it as cut"]}, "method": {"name": "r²SCAN+rVV10 on a slab, with HSE06 for the band edges that are marked so", "program": "dft", "known_error": "We haven't tested such a face's values against measurement."}, "notes": ["The surface stress is rough: in our test on one face of a metal, it went from 0.8 to 1.9 N/m with the mesh and the thickness.", "The cut leaves half of one plane on each side, and a face that ends in a whole plane can have very different values.", "The cut breaks 5.7 Cu–Te (2.55 Å), 2.9 Be–Te (2.44 Å) and 2.9 Ge–Te (2.63 Å) bonds per nm², for the two new faces together.", "The slab's two sides differ, so its energy and stress are their means, and any pair of numbers is in the order of the terminations.", "The slab is bare and stoichiometric. A learned potential (PET-OMat) chose its cut and starting positions, from which r²SCAN+rVV10 relaxed it, with its middle held. A reconstruction may have been missed.", "The remaining notes are on the crystal's structure and ground state.", "r²SCAN+rVV10 puts Cu's and Ag's filled d levels too high, so such a compound's gap is typically 0.6 to 1.1 eV too narrow, and can close.", "With spin–orbit coupling a gap in r²SCAN+rVV10 is usually too narrow, so it needn't be nearer the real one than the gap without."], "caution": "Some of these results are doubtful; see the notes after them.", "structure": {"cell": {"a": 5.898, "c": 11.605}, "sites": [["Cu", "2a", 0, 0, 0], ["Cu", "2c", 0, 0.5, 0.25], ["Be", "2b", 0, 0, 0.5], ["Ge", "2d", 0, 0.5, 0.75], ["Te", "8g", 0.2371, 0.2484, 0.3821]], "relaxed_in": "r²SCAN+rVV10", "starting_structure": "a calculated one, made by putting other elements into a structure from the Materials Project or the Crystallography Open Database and relaxing it with the learned potential PET-OMat", "slab": {"atoms": 64, "thickness_A": 23.2, "surface_cell": {"a": 5.9, "b": 11.8, "gamma": 90.0}}}, "values": {"mean_surface_energy_J_per_m2": 0.85, "ionisation_energy_eV": null, "electron_affinity_eV": null, "mean_tensile_surface_stress_averaged_over_directions_N_per_m": 0.4, "outer_atoms_move_out_from_slab_middle_A": [{"Te": -0.11}, {"Te": 0.23}]}, "ground_state": {"method": "r²SCAN+rVV10", "program": "dft", "energy_above_hull_meV_per_atom": 10, "magnetic_order": "none"}, "notes_on_the_results": {"notes": ["Once relaxed, the slab seems to have an electric field inside, which tilts its levels from one face to the other. So its levels are unreliable, and aren't given as values.", "The slab has no gap, because its faces have states of their own or charge passes between them. Moments or a larger reconstruction could open a gap and lower the energy.", "The values leave out spin–orbit coupling, which takes the crystal's gap from 0.18 to 0.00 eV, and can move both band edges. If it inverts the bands, the real face may have states that cross the gap.", "Another cut of this face gives 0.72 J/m², as the mean of its two sides.", "Another cut of this face, which the learned potential puts about as low or lower, wasn't calculated to the end or failed a check."]}, "run_times": {"this_property": ["The learned potential PET-OMat, first guess at the structure, which DFT may not use (8 atoms): 9 s on 4 vCPUs (AMD EPYC).", "The learned potential PET-OMat, screening and relaxations of candidate slabs, 5 runs (at most 128 atoms): from 25 s (1 face) to 5.2 min (14 faces) on 16 vCPUs, summing to 9.0 min.", "r²SCAN+rVV10 single point, 39 runs: from 20 s (16 atoms, 90 k-points) to 6.0 min (64 atoms, 50 k-points, cell with vacuum) on 16 vCPUs (AMD EPYC), summing to 78 min.", "r²SCAN+rVV10 single point, 5 runs (8 atoms): from 18 s (144 k-points) to 29 s (160 k-points) on 4 vCPUs (AMD EPYC), summing to 1.9 min.", "r²SCAN+rVV10 relaxation in a fixed cell, 11 runs (cell with vacuum): from 58 s (24 atoms, 16 k-points, 6 steps) to 5.0 min (64 atoms, 28 k-points, 5 steps) on 16 vCPUs (AMD EPYC), summing to 28 min.", "HSE06 single point with band energies (8 atoms, 75 k-points, bands at 2 k-points): 24 s on 16 vCPUs (AMD EPYC).", "HSE06 single point, 3 runs: from 30 s (8 atoms, 75 k-points) to 35 min (32 atoms, 8 k-points, cell with vacuum) on 16 vCPUs (AMD EPYC), summing to 46 min.", "HSE06 single point, 2 runs (48 atoms, cell with vacuum): 37 min (6 k-points) and 59 min (8 k-points) on 32 vCPUs (AMD EPYC).", "r²SCAN+rVV10 single point with band energies, 2 runs (8 atoms, bands at 1 k-point): 9 s (75 k-points) and 12 s (5×5×5 k-mesh) on 4 vCPUs (AMD EPYC).", "r²SCAN+rVV10 single point with band energies (64 atoms, 15 k-points, bands at 22 k-points, cell with vacuum): 4.1 min on 16 vCPUs (AMD EPYC).", "Together these used 95 vCPU-hours.", "These runs were for 9 cuts of its faces together."]}}